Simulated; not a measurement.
{"series": "The resistance of grain boundaries in Al3Sc (L12): the misorientation of the (114) twin, on other planes through [1-10]", "what_changes": "the plane's inclination to (114). A member keeps its usual name, which may be another description of the same boundary.", "about": "These values are gathered from the members' own records, and the series may have further members that aren't given here. A pair of members is compared in the methods that have both. The methods disagree on it if two put it in opposite orders, each by more than any stated margin, and it's otherwise too close to tell if one is within that margin. Signs are counted likewise. A percentage is null where the mean size is within the margin. Agreement between methods doesn't show that they're right.", "quantities": [{"quantity": "the specific resistance at 300 K, in fΩ m²", "methods_and_checks": ["Landauer transmission from plane-wave DFT, in r²SCAN, PBEsol and LAK (the meta-GGA of Lebeda, Aschebrock and Kümmel), across one flat, ordered boundary that r²SCAN relaxed from potentials' proposals. The resistance leaves out the perfect crystals' ballistic one. We found no usable measurement of the resistance of a boundary or fault in such a compound. On elemental metals' clean boundaries this method missed its lab check, as in earlier studies, since real polycrystals resisted up to several times as much."], "members": [{"member": "Σ9 (114)[1-10] symmetric tilt boundary, at 0.0°", "note": "In the transmission's longer slab r²SCAN leaves a force of 0.10 eV/Å on a relaxed atom.", "r²SCAN": 1.67, "PBEsol": 1.66, "LAK": 1.69}, {"member": "Σ9 (111)/(-1-15)[1-10] asymmetric tilt boundary, at 35.3°", "r²SCAN": 2.03, "PBEsol": 1.97, "LAK": 2.05}, {"member": "Σ9 (221)[1-10] symmetric tilt boundary, at 90.0°", "r²SCAN": 1.73, "PBEsol": 1.72, "LAK": 1.77}], "agreement": {"margin": 0.02, "all methods": {"on_each_member's_sign": {"agree": 3, "disagree": 0}, "on_each_pair's_order": {"agree": 3, "disagree": 0}}, "PBEsol against r²SCAN": {"on_each_member's_sign": {"agree": 3, "disagree": 0}, "on_each_pair's_order": {"agree": 3, "disagree": 0}, "mean_difference": -0.0267, "mean_absolute_difference_as_percent_of_the_mean_size": 1.5, "mean_absolute_difference_in_changes_between_members_as_percent_of_their_mean_size": 13.9}, "LAK against r²SCAN": {"on_each_member's_sign": {"agree": 3, "disagree": 0}, "on_each_pair's_order": {"agree": 3, "disagree": 0}, "mean_difference": 0.0267, "mean_absolute_difference_as_percent_of_the_mean_size": 1.5, "mean_absolute_difference_in_changes_between_members_as_percent_of_their_mean_size": 5.6}}}]}